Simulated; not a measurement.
{"material": "amorphous Si₈₃Ba₁₇ oxide", "nominal_atomic_percent": {"Ba": 6.01, "O": 64.66, "Si": 29.33}, "how_its_cells_were_made": "The learned potential PET-MAD-S 1.6 cooled 6 melts of about 99 atoms (starting temperature 4300 to 4500 K) at 94 to 98 K/ps, with its pressure corrected to DFT's, to 45% of their starting temperature, and then to 300 K in a few ps. VASP, in r²SCAN+rVV10 without spin, then relaxed each glass's atoms and volume at 0 K. Springs kept the hot anions from pairing. So fast a quench leaves more disorder than a real glass has, and the composition may really crystallise or unmix.", "cell": "Number 5 of 6. One cell's values scatter about the glass's.", "atoms_in_the_cell": {"Ba": 6, "O": 64, "Si": 29}, "structure": {"method": "A learned potential's quench, last relaxed in r²SCAN+rVV10 by our DFT code.", "cubic_cell_side_angstrom": 11.339, "positions_angstrom": {"Ba": [[3.03, 0.55, 6.31], [1.18, 8.51, 7.77], [7.88, 2.58, 10.65], [1.52, 4.45, 1.66], [9.52, 2.57, 3.24], [2.39, 4.66, 6.79]], "O": [[0.45, 3.09, 8.26], [3.94, 5.93, 2.34], [7.75, 4.22, 7.88], [6.81, 11.09, 11.29], [4.55, 0.67, 0.94], [6.12, 8.34, 3.11], [8.79, 5.69, 6.0], [2.57, 4.64, 10.86], [1.57, 7.0, 11.32], [7.48, 3.49, 5.39], [10.73, 8.25, 10.48], [4.15, 6.67, 10.61], [4.14, 6.75, 4.91], [8.07, 10.32, 7.08], [10.66, 5.91, 3.76], [5.66, 4.78, 9.37], [1.44, 2.2, 10.64], [2.46, 10.77, 1.95], [3.14, 3.99, 4.32], [10.38, 10.28, 8.95], [10.2, 1.17, 7.47], [8.29, 8.82, 9.59], [7.97, 9.57, 4.51], [5.6, 11.05, 7.66], [5.01, 9.42, 0.97], [10.34, 1.37, 10.16], [5.55, 5.37, 6.59], [0.17, 10.84, 3.23], [7.66, 1.04, 8.79], [8.62, 7.44, 2.91], [1.77, 6.6, 3.57], [0.77, 6.59, 6.0], [0.38, 0.2, 0.67], [2.99, 2.4, 8.27], [5.61, 2.97, 7.28], [2.24, 6.41, 8.78], [4.98, 3.47, 2.45], [3.29, 1.62, 3.13], [6.77, 6.9, 10.43], [10.95, 2.72, 1.12], [7.56, 6.94, 7.97], [6.06, 5.44, 3.73], [11.25, 8.41, 4.18], [5.76, 8.68, 8.75], [9.93, 3.45, 6.35], [4.53, 10.63, 10.02], [10.64, 6.69, 1.3], [0.84, 2.18, 5.79], [3.53, 8.42, 2.97], [6.8, 7.28, 5.48], [5.88, 5.18, 0.78], [0.6, 9.02, 1.35], [3.4, 9.69, 7.82], [1.48, 10.07, 5.53], [7.87, 9.83, 2.0], [4.72, 10.71, 3.22], [9.35, 10.37, 0.04], [10.22, 10.49, 5.46], [1.05, 0.6, 8.69], [8.91, 4.81, 2.18], [7.09, 1.08, 6.12], [9.22, 8.2, 6.32], [5.15, 2.25, 4.8], [8.44, 1.11, 1.45]], "Si": [[10.76, 0.5, 8.82], [7.15, 0.24, 7.54], [8.14, 10.98, 0.93], [8.09, 7.06, 6.45], [3.74, 0.32, 2.3], [9.66, 9.42, 10.14], [0.09, 1.66, 0.05], [4.87, 9.21, 2.57], [7.07, 7.88, 9.19], [7.71, 8.74, 3.15], [5.31, 5.05, 2.31], [11.1, 2.43, 6.9], [6.31, 2.45, 5.89], [8.54, 4.19, 6.45], [8.87, 9.72, 5.83], [6.1, 4.43, 7.85], [0.2, 9.96, 4.62], [5.23, 10.78, 0.1], [0.22, 7.73, 0.46], [4.77, 9.96, 8.55], [0.88, 10.53, 1.8], [4.11, 2.92, 3.72], [5.65, 6.19, 5.15], [1.64, 2.15, 9.02], [3.33, 6.92, 3.5], [2.6, 6.12, 10.3], [9.61, 6.18, 2.51], [5.53, 5.88, 10.66], [0.41, 6.9, 4.5]]}}, "density": {"method": "The volume that VASP's r²SCAN+rVV10 gave after the learned potential's quench.", "known_error": "It was 4% from the measured density (root mean square) in 45 oxide glasses and dense films.", "g_per_cm3": 3.03}, "thermal_conductivity": {"method": "Calculated by the harmonic theory of Allen and Feldman, in r²SCAN+rVV10 without spin, by our plane-wave PAW DFT code. That relaxed the cell's atoms again at its volume, to 0.003 eV/Å, and found its force constants by perturbation theory, at 500 eV and Γ. They were interpolated to 4×4×4 wavevectors, with the long-ranged forces of the Born charges. A mode's diffusivity sums its couplings to the others by the heat flux, and we gave that sum's delta function a Gaussian's standard deviation of 1.4 meV, which is four spacings of the lower half of the modes. The modes have Bose–Einstein statistics, and the structure is frozen at every temperature. Anharmonicity, the long free paths of sound waves, any electrons' heat and a film's interfaces are left out.", "known_error": "It usually reads low, and it failed its check on films. For about 55 bulk oxide glasses at room temperature, it gave a median 0.8 of the measured value, and 0.65 to 1.1 for eight in ten. About a quarter of those were measured as diffusivities, which we multiplied by our own heat capacities. For 19 oxide and nitride films the median was 0.8 too, but that range was 0.5 to 1.6, and it predicted the changes between one laboratory's films no better than assuming none. In–Zn and In–Ga–Zn oxides read 0.45 to 0.75, and no oxide of Hf or Zr could be checked. Other temperatures are nearly unchecked, and the cold values can be much lower still, as Si₃N₄'s was at 100 K.", "at_300_k_w_per_m_k": 0.729, "along_x_y_and_z_at_300_k_w_per_m_k": [0.689, 0.701, 0.798], "by_temperature_w_per_m_k": {"100 K": 0.379, "150 K": 0.513, "200 K": 0.607, "250 K": 0.676, "300 K": 0.729, "400 K": 0.804, "500 K": 0.851, "600 K": 0.883}}, "dielectric_response": {"method": "Perturbation theory in r²SCAN+rVV10 by our DFT code, on a shifted 2×2×2 mesh, with the ions' part from the harmonic modes at Γ. One soft mode can dominate that part in a cell.", "known_error": "These weren't themselves checked against measurements. In 356 oxide cells both constants were a median 2% above those of a method in VASP, whose static constant erred by about 25% against measured oxides. That one was 1.6 to 1.8 times too high for five of nine films with much La or Zr, and only 0.4 to 0.6 of the four highest measured constants, those of Nb₂O₅, SrTa₂O₆, LaLuO₃ and a bismuth borate.", "electronic_dielectric_constant": 2.43, "static_dielectric_constant": 6.49, "mean_born_charges_e": {"Ba": 2.58, "O": -1.69, "Si": 3.2}}, "run_times": ["r²SCAN+rVV10 relaxation, perturbation theory with a field and Allen–Feldman sums in our DFT code (99 atoms): 439 s on 16 vCPUs (AMD EPYC)."]}